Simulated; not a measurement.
{"film": "hydrogenated amorphous silicon, with 10% H", "guest": "Mn", "method": "Plane-wave PAW DFT in our DFT code, at Γ, in fixed periodic cells with one added atom of the guest. Many starts were proposed by a learned potential, and r²SCAN found every structure here, with a cutoff of 330 eV, coarse grids and a held total spin. Energies are single points at those structures, with a free spin and the program's search for lower electronic states, in r²SCAN, r²SCAN+rVV10 and PBEsol at 570 eV, and in HSE06 and DD-PBE0 at 510 eV. (The cutoffs are smooth, and the program's warnings quote their upper ends, 10% higher.) Another method may prefer another site, spin or path than r²SCAN's. DD-PBE0 is PBE0 with 1/ε∞ of exact exchange, here 0.09. A full shell with a wide gap was tested for a magnetic state only in r²SCAN. There is no spin–orbit coupling, and no thermal or zero-point term. A cell's highest filled and lowest empty Kohn–Sham levels are given where they lie at the guest, shifted for its images, which can put them outside the gap.", "cells": "The film is modelled by 6 periodic cells, with no surface, which were chosen from 20 for a low energy, a wide gap and few dangling bonds. First learned NEP potentials quenched them from the melt at a median rate of about 20 K/ps and a chosen density, with springs against gas molecules, and the learned PET-MAD-S 1.6 annealed those. r²SCAN, in an earlier build of our DFT code, then aged each by keeping whichever of over 100 local disturbances lowered it, and r²SCAN+rVV10 relaxed it to zero stress. This record uses 3 of them.", "check_against_measurements": "We found no measured energy of solution or charge level to check these against. Ten ions' bonds in silica, two silicate glasses and As₂Se₃ were a mean of 3.7% from those in X-ray absorption, and mostly too long, which missed our mark of 3%. The measured ions have compensating charges nearby, which these lack, and six are in a glass of another composition.", "known_errors": "Cells scatter by a median 0.14 eV, and in 10 trials another seed's first search moved the stablest energy by a mean of 0.15 eV (each about 6% of a typical one), and at worst by 0.65 eV. In cells four times as large, 9 energies at charge +1 moved by a mean of 0.02 eV (about 1%), 16 at +2 by 0.10 eV (2%), and 10 at higher charges by 0.25 eV (5%), and at worst by 0.53 eV. About a tenth of charged sites have a potential that is centred away from the guest, and can be further off. VASP's r²SCAN, at the same structures, differed from 21 energies of solution by a mean of 0.04 eV (1.5%). A search twice as hard found a site over 0.1 eV lower for 16 of 81 charges, and ended that much higher for 3. Real films have rarer and deeper sites, and other defects, than a few small cells do, and their density may differ.", "film_alone": {"atoms_in_a_cell": {"H": 12, "Si": 108}, "density_g_per_cm3": 2.16, "r²SCAN_permittivity_at_Γ_as_a_median_of_three_cells": {"static": 11.52, "optical": 11.04}, "gap_at_Γ_eV": {"r²SCAN": 1.27, "r²SCAN+rVV10": 1.26, "PBEsol": 1.04, "HSE06": 1.65, "DD-PBE0": 1.51}}, "definitions": "An energy of solution is that of moving one atom from its own crystal (Mn started in its antiferromagnetic tetragonal (γ) form, which in r²SCAN and r²SCAN+rVV10 slides to bcc, relaxed in each semilocal method on a dense mesh), or from the vacuum, to the lowest site found in a cell. Any electrons go to or from the middle of that method's gap. A real contact sets another Fermi level, and each eV higher adds the charge × 1 eV, so a negative energy needn't mean that the metal dissolves. A charge is the whole cell's, and needn't be the guest's oxidation state. Its images are corrected by Kumagai and Oba's scheme. Charges from 0 to +4 were tried. A learned potential relaxed over 100 starts in a cell, in its voids and its bonds, and at each charge r²SCAN relaxed the lowest few and some others. The guest replaces no atom, so a slow reaction with the film could end lower. A charge has values only if r²SCAN leaves no loose electron, hole or spin in the film in at least half of the cells, though the film's own bonds may take up or give a pair of electrons. A level under 0 or over the gap lies in a band. Two of the film's atoms count as bonded up to 0.33 Å over their covalent radii's sum, unless both are Si, Ge, B or P and they share two or more N, O or C neighbours. A bond is listed as broken or made only if their distance also changes by over 0.5 Å, and a metal's contacts with metals, Si or Ge aren't listed.", "stablest_charge_at_mid-gap": {"r²SCAN": "0", "r²SCAN+rVV10": "0", "PBEsol": "0", "HSE06": "0", "DD-PBE0": "0"}, "its_mean_energy_of_solution_eV": {"from_its_crystal": {"r²SCAN": -0.03, "r²SCAN+rVV10": -0.08, "PBEsol": 0.49}, "from_the_free_atom": {"r²SCAN": -3.25, "r²SCAN+rVV10": -3.53, "PBEsol": -4.06, "HSE06": -2.4, "DD-PBE0": -3.01}}, "references'_moments_μB": {"the_free_atom": 5.0, "an_atom_of_its_crystal": {"r²SCAN": 3.7, "r²SCAN+rVV10": 3.7, "PBEsol": 0.9}}, "mean_charge_levels_over_the_valence_edge_eV": {"r²SCAN": {"+2/+1": 0.01, "+1/0": 0.3}, "r²SCAN+rVV10": {"+2/+1": 0.02, "+1/0": 0.27}, "PBEsol": {"+2/+1": 0.01, "+1/0": 0.2}, "HSE06": {"+2/+1": 0.28, "+1/0": 0.49}, "DD-PBE0": {"+2/+1": 0.2, "+1/0": 0.41}}, "methods_agree_on": {"the_stablest_charge": true, "the_sign_from_its_crystal": false, "the_sign_from_the_free_atom": true}, "by_charge": {"0": {"mean_from_its_crystal_eV": {"r²SCAN": -0.03, "r²SCAN+rVV10": -0.08, "PBEsol": 0.49}, "mean_from_the_free_atom_eV": {"r²SCAN": -3.25, "r²SCAN+rVV10": -3.53, "PBEsol": -4.06, "HSE06": -2.4, "DD-PBE0": -3.01}, "r²SCAN_lowest_sites": {"cell 1": {"from_its_crystal_eV": -0.15, "film's_bonds_changed": {"broken": {"Si–Si": 1}}, "neighbours_Å": "Si 2.43, Si 2.56, Si 2.58, Si 2.61, Si 2.77, Si 2.79, Si 2.79, Si 2.85", "cell's_moment_μB": 5.0, "guest's_Hirshfeld_moment_μB": 3.85, "highest_filled_level": {"over_the_film's_valence_edge_eV": 0.33, "share_on_the_guest": 0.06}, "atoms_within_3.6_Å_of_the_guest_xyz": "Si 1.85 -1.37 -0.77; Si -2.29 -1.06 0.43; Si 0.68 2.14 -1.28; Si 0.08 1.01 2.40; Si -0.42 2.64 0.73; Si -0.51 -1.35 2.39; Si -1.54 -1.57 -1.73; Si -0.65 0.41 -2.74; Si 0.26 -3.05 -1.22"}, "cell 2": {"from_its_crystal_eV": 0.44, "film's_bonds_changed": "none", "neighbours_Å": "H 1.76, Si 2.32, Si 2.37, Si 2.48, Si 2.59, Si 2.70, Si 2.82", "cell's_moment_μB": 3.0, "guest's_Hirshfeld_moment_μB": 2.9, "highest_filled_level": {"over_the_film's_valence_edge_eV": 0.46, "share_on_the_guest": 0.32}, "lowest_empty_level": {"over_the_film's_valence_edge_eV": 1.26, "share_on_the_guest": 0.26}, "atoms_within_3.6_Å_of_the_guest_xyz": "H -0.76 1.28 0.93; Si 1.78 0.55 -1.39; Si -1.40 -1.87 -0.39; Si -0.78 1.69 -1.63; Si 0.21 1.18 2.22; Si 0.74 -2.30 0.92; Si -2.46 0.15 -1.12; Si 1.78 -0.55 2.12"}, "cell 3": {"from_its_crystal_eV": -0.38, "film's_bonds_changed": {"broken": {"Si–Si": 2}, "made": {"Si–Si": 1}}, "neighbours_Å": "Si 2.55, Si 2.57, Si 2.67, Si 3.09", "cell's_moment_μB": 5.0, "guest's_Hirshfeld_moment_μB": 4.53, "atoms_within_3.6_Å_of_the_guest_xyz": "Si -1.51 1.00 -1.80; Si 2.05 -0.82 -1.32; H -1.81 -1.14 1.43; Si 0.54 0.54 2.56; Si 1.00 2.63 1.28; H -0.39 1.44 -2.72; Si -1.80 -0.10 2.53"}}}, "+1": {"mean_from_its_crystal_eV": {"r²SCAN": 0.31, "r²SCAN+rVV10": 0.28, "PBEsol": 0.81}, "mean_from_the_free_atom_eV": {"r²SCAN": -2.92, "r²SCAN+rVV10": -3.18, "PBEsol": -3.75, "HSE06": -2.07, "DD-PBE0": -2.66}, "r²SCAN_lowest_sites": {"cell 1": {"from_its_crystal_eV": 0.02, "charge_correction_in_that_eV": 0.13, "film's_bonds_changed": {"broken": {"Si–Si": 1}}, "neighbours_Å": "Si 2.42, Si 2.50, Si 2.59, Si 2.60, Si 2.62, Si 2.63, Si 2.73", "cell's_moment_μB": 4.0, "guest's_Hirshfeld_moment_μB": 3.62, "atoms_within_3.6_Å_of_the_guest_xyz": "Si 1.64 -1.46 -1.00; Si -0.07 1.05 2.26; Si -1.28 -1.46 -1.71; Si 0.52 2.08 -1.47; Si -0.56 -1.38 2.16; Si -2.39 -1.06 0.30; Si -0.57 2.61 0.54; Si -0.74 0.45 -3.00; Si 0.18 -3.27 -1.45"}, "cell 2": {"from_its_crystal_eV": 0.56, "charge_correction_in_that_eV": 0.13, "film's_bonds_changed": "none", "neighbours_Å": "H 1.85, Si 2.34, Si 2.43, Si 2.52, Si 2.58, Si 2.80, Si 2.81", "cell's_moment_μB": 4.0, "guest's_Hirshfeld_moment_μB": 3.48, "lowest_empty_level": {"over_the_film's_valence_edge_eV": 0.62, "share_on_the_guest": 0.31}, "atoms_within_3.6_Å_of_the_guest_xyz": "H -0.52 1.48 0.97; Si 1.72 0.70 -1.42; Si -1.53 -1.87 -0.30; Si -0.86 1.73 -1.63; Si 0.65 -2.31 0.95; Si 0.19 1.24 2.34; Si 1.71 -0.53 2.15; Si -2.54 0.12 -1.18"}, "cell 3": {"from_its_crystal_eV": 0.35, "charge_correction_in_that_eV": 0.14, "film's_bonds_changed": {"broken": {"Si–Si": 5}, "made": {"Si–Si": 4}}, "neighbours_Å": "H 1.87, Si 2.41, Si 2.46, Si 2.56, Si 2.64", "cell's_moment_μB": 4.0, "guest's_Hirshfeld_moment_μB": 3.91, "atoms_within_3.6_Å_of_the_guest_xyz": "H -1.62 0.32 -0.89; Si 1.07 -1.53 -1.53; Si 2.38 -0.60 0.16; Si 0.05 2.18 1.35; Si -0.53 0.02 2.59; Si 0.55 3.03 -0.93; Si -2.90 0.42 -1.73; Si 1.10 0.03 -3.31"}}}, "+2": {"mean_from_its_crystal_eV": {"r²SCAN": 0.94, "r²SCAN+rVV10": 0.89, "PBEsol": 1.31}, "mean_from_the_free_atom_eV": {"r²SCAN": -2.29, "r²SCAN+rVV10": -2.57, "PBEsol": -3.24, "HSE06": -1.53, "DD-PBE0": -2.1}, "r²SCAN_lowest_sites": {"cell 1": {"from_its_crystal_eV": 0.71, "charge_correction_in_that_eV": 0.48, "film's_bonds_changed": {"broken": {"Si–Si": 1}}, "neighbours_Å": "Si 2.34, Si 2.39, Si 2.49, Si 2.53, Si 2.54, Si 2.70, Si 2.72, Si 2.73", "cell's_moment_μB": 3.0, "guest's_Hirshfeld_moment_μB": 3.08, "atoms_within_3.6_Å_of_the_guest_xyz": "Si 0.44 0.23 -2.29; Si 0.19 2.38 -0.13; Si -2.06 -0.70 1.21; Si 2.26 1.11 0.21; Si 0.10 -1.15 2.26; Si -2.30 1.37 -0.32; Si 2.23 -1.05 1.15; Si 0.46 -2.13 -1.64; Si -1.82 0.82 -2.56"}, "cell 2": {"from_its_crystal_eV": 1.16, "charge_correction_in_that_eV": 0.54, "film's_bonds_changed": "none", "neighbours_Å": "H 1.91, H 1.92, H 2.06, Si 2.60, Si 2.65, Si 2.65, Si 2.77, Si 2.96", "cell's_moment_μB": 5.0, "guest's_Hirshfeld_moment_μB": 4.13, "lowest_empty_level": {"over_the_film's_valence_edge_eV": 0.34, "share_on_the_guest": 0.39}, "atoms_within_3.6_Å_of_the_guest_xyz": "H -0.88 -1.25 1.15; H 1.04 0.41 1.56; H 1.35 -1.51 0.40; Si 1.24 0.18 -2.28; Si -1.19 -0.43 -2.32; Si -1.13 2.36 0.39; Si 0.48 1.79 1.98; Si -2.56 0.77 -0.71; H -0.92 -2.71 -0.07; Si 2.41 1.58 -0.69; Si -1.52 -1.27 2.54; Si 2.24 -2.38 1.29"}, "cell 3": {"from_its_crystal_eV": 0.94, "charge_correction_in_that_eV": 0.5, "film's_bonds_changed": {"broken": {"Si–Si": 4}, "made": {"Si–Si": 4}}, "neighbours_Å": "H 1.93, Si 2.42, Si 2.61, Si 2.63, Si 2.76, Si 2.80", "cell's_moment_μB": 5.0, "guest's_Hirshfeld_moment_μB": 4.14, "atoms_within_3.6_Å_of_the_guest_xyz": "H -1.90 -0.29 -0.10; Si 0.70 -2.19 -0.77; Si 0.30 2.58 -0.23; Si -0.23 1.60 2.08; Si 0.83 -0.52 -2.58; Si 2.36 -1.35 0.67; Si 0.20 1.83 -2.56; Si -3.15 -0.12 -0.99; Si -0.79 -0.50 3.27; H -0.87 3.48 -0.06"}}}}, "charges_with_no_value": {"+3": "In r²SCAN a hole lies in the film, or in a new bond between its anions, in most or all of the cells.", "+4": "In r²SCAN a hole lies in the film, or in a new bond between its anions, in most or all of the cells."}, "doubts": ["Some of these results are doubtful; see the notes after them."], "notes_on_the_results": {"doubts": ["No lower charge than the stablest was tried.", "At charge 0 in cell 1, in PBEsol, much of the spin lies in the film, away from the guest.", "At charge 0 in cell 3, a site that was lower only by the film's own settling was passed over.", "At charge 0, the cells' sites rank quite differently in PBEsol and HSE06 than in r²SCAN, so the mean there is probably too high, and its levels unsure.", "At charge +1 in cell 3, the film ends 1.07 eV lower in r²SCAN once the guest is taken out again, and that gain isn't counted.", "At charge +1, the cells' sites rank quite differently in PBEsol than in r²SCAN, so the mean there is probably too high, and its levels unsure.", "At charge +2 in cell 3, the film ends 1.07 eV lower in r²SCAN once the guest is taken out again, and that gain isn't counted.", "At charge +2, the cells' sites rank quite differently in PBEsol than in r²SCAN, so the mean there is probably too high, and its levels unsure."]}, "run_times": ["the guest's starting places, by geometry alone, 3 runs: 9 to 13 s each on 4 vCPUs (AMD EPYC 9755).", "relaxations with a learned potential, and not DFT, 30 runs (121 atoms): 2 to 19 s each on one shared H100.", "relaxations at each charge, in r²SCAN at the searches' cutoff, in our DFT code, 3 runs (121 atoms): 368 to 434 s each on one H100.", "single points in r²SCAN, then r²SCAN+rVV10, then PBEsol, with the search for lower states, in our DFT code, 12 runs (120 to 121 atoms): 88 to 412 s each on 8 vCPUs (AMD EPYC, AMD EPYC 9755).", "single points in HSE06, then DD-PBE0, with the search for lower states, in our DFT code, 3 runs (120 atoms): 24 to 35 s each on one H200.", "relaxations of the film with the guest taken out, in r²SCAN at the searches' cutoff, in our DFT code, 7 runs (120 atoms): 436 to 2,195 s each on 4 vCPUs (AMD EPYC, AMD EPYC 9755, Intel Xeon).", "single points in HSE06, then DD-PBE0, with the search for lower states, in our DFT code, 9 runs (121 atoms): 26 to 42 s each on one H100.", "relaxations at each charge, in r²SCAN at the searches' cutoff, in our DFT code (121 atoms): 6,195 s on 4 vCPUs (AMD EPYC 9755).", "single points in r²SCAN, with the search for lower states, in our DFT code, 5 runs (120 atoms): 66 to 181 s each on 8 vCPUs (AMD EPYC 9755).", "the free atom in r²SCAN, in our DFT code (1 atoms): 28 s on 8 vCPUs (AMD EPYC).", "the free atom in r²SCAN+rVV10, in our DFT code (1 atoms): 37 s on 8 vCPUs (AMD EPYC).", "the free atom in PBEsol, in our DFT code (1 atoms): 21 s on 8 vCPUs (AMD EPYC).", "the free atom in HSE06, in our DFT code (1 atoms): 31 s on 8 vCPUs (AMD EPYC).", "the free atom in DD-PBE0, in our DFT code (1 atoms): 29 s on 8 vCPUs (AMD EPYC 9755).", "the guest's own crystal, relaxed in r²SCAN, in our DFT code (2 atoms): 22 s on 8 vCPUs (AMD EPYC).", "the guest's own crystal, relaxed in r²SCAN+rVV10, in our DFT code (2 atoms): 30 s on 8 vCPUs (AMD EPYC).", "the guest's own crystal, relaxed in PBEsol, in our DFT code (2 atoms): 14 s on 8 vCPUs (AMD EPYC)."]}